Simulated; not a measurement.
{"formula": "Tl3Mg2PaSe6", "space_group": "C2/m", "property": "effective masses", "method": {"name": "r²SCAN+rVV10 without spin–orbit coupling or phonons, as the bare bands' conductivity masses, averaged over each edge's carriers at 300 K", "program": "The DFT code and BoltzTraP2 26.3.1"}, "notes": ["A carrier's mass is the harmonic mean over directions.", "The distance to the next band is the least at one k-point, among the states within 0.1 eV of the edge.", "A density-of-states mass gives the effective density of states at 300 K, and can lie under the conductivity mass where a band isn't parabolic.", "Values are capped at 50 mₑ. A heavier mass is only rough, and the interpolation's noise can make it far too light.", "In reality an actinide's 5f bands are much changed by spin–orbit coupling and by correlation, which are left out, so the figures for any edge that is made of them are only a rough guide.", "Coordinates of k are in the reciprocal axes of the conventional cell.", "The remaining notes are on the crystal's structure and ground state.", "Few compounds of Pa have been made, so a missing competing phase is likelier than usual.", "The gap in r²SCAN+rVV10 is typically 20 to 30% too narrow, by our tests.", "With spin–orbit coupling a gap in r²SCAN+rVV10 is usually too narrow, so it needn't be nearer the real one than the gap without."], "caution": "Some of these results are doubtful; see the notes after them.", "structure": {"cell": {"a": 6.915, "b": 11.98, "c": 8.069, "beta": 106.55}, "sites": [["Tl", "2a", 0, 0, 0], ["Tl", "4g", 0, 0.3334, 0], ["Mg", "4h", 0, 0.1667, 0.5], ["Pa", "2d", 0, 0.5, 0.5], ["Se", "4i", 0.2331, 0, 0.7004], ["Se", "8j", 0.2333, 0.3333, 0.6994]], "relaxed_in": "r²SCAN+rVV10", "starting_structure": "a calculated one from the Alexandria database"}, "values": {"electron_mass_mₑ": 46, "electron_masses_by_direction_mₑ": {"at 13° from the normal to the ab plane": 30, "along b": "over 50", "at 13° from a": "over 50"}, "electron_density_of_states_mass_mₑ": 16, "effective_density_of_conduction_states_at_300_K_per_cm3": 1.6e+21, "conduction_bottom_at": "zone-boundary point k = (0, 1, 0)", "distance_to_the_next_conduction_band_eV": 0.05, "hole_mass_mₑ": 0.6, "hole_masses_by_direction_mₑ": {"normal to the ab plane": 0.27, "along a": 1.4, "along b": 1.5}, "hole_density_of_states_mass_mₑ": 0.83, "effective_density_of_valence_states_at_300_K_per_cm3": 1.9e+19, "valence_top_at": "zone-boundary point k = (0, 0, 0.5)", "distance_to_the_next_valence_band_eV": 0.62}, "ground_state": {"method": "r²SCAN+rVV10", "program": "dft", "energy_above_hull_meV_per_atom": 0, "magnetic_order": "none"}, "notes_on_the_results": {"notes": ["Electrons, whose edge lies at the zone-boundary point k = (0, 1, 0): 30.0 mₑ at 13° from the normal to the ab plane, 60 along b and 65 at 13° from a, with a harmonic mean of 45.8. Their density-of-states mass, with all bands and valleys, is 16.2 mₑ. At the edge's own wavevector, the next band lies 0.16 eV higher. Among the states within 0.1 eV of the edge, that vertical distance falls to about 0.05 eV.", "HSE06 puts the conduction bottom at zone-boundary point k = (0.5, 0.5, −0.5), so the electrons' masses may differ from these."], "on_the_method": {"known_error": "We have no test on bands as narrow as its electrons', whose masses depend strongly on the functional, and whose real carriers often hop as small polarons."}}, "run_times": {"this_property": ["r²SCAN+rVV10 single point with band energies, 6 runs (12 atoms, 30 k-points): from 10 s (bands at 55 k-points) to 24 s (bands at 320 k-points) on 16 vCPUs, summing to 1.8 min.", "BoltzTraP2, band interpolation and Boltzmann transport (12 atoms, 6 bands, 634 irreducible k-points): 27 s on 4 vCPUs (Intel Xeon).", "Together these used 31 vCPU-minutes."]}}